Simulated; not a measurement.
{"formula": "Ba4TiN4", "space_group": "P-1", "property": "self-trapping of a carrier as a small polaron", "of": {"carrier": "electron"}, "method": {"name": "r²SCAN supercell at one k-point, searched from several distortions in PBEsol, with the carrier's self-interaction avoided by taking its energy from an orbital of the distorted, neutral cell and its forces from a run with a twentieth of it", "program": "VASP 6.6.1, with our DFT code for the permittivities", "known_error": "In 34 cases in oxides and halides, of which only three were free holes, it agreed with measurement on whether a carrier traps itself."}, "notes": ["A starting distortion around a single atom was calculated for Ba and Ti, and for no other element. A lower state may have been missed, since the starting structures covered three of the four sites of Ba.", "Only a few of the crystal's bonds and sites were distorted, so a trap elsewhere isn't ruled out.", "The remaining notes are on the crystal's structure and ground state.", "The gap in r²SCAN is typically 20 to 30% too narrow, by our tests."], "structure": {"cell": {"a": 6.716, "b": 6.79, "c": 9.646, "alpha": 72.2, "beta": 79.42, "gamma": 66}, "sites": [["Ba", "2i", 0.2114, 0.005, 0.0617], ["Ba", "2i", 0.2471, 0.7304, 0.4604], ["Ba", "2i", 0.2697, 0.0766, 0.6542], ["Ba", "2i", 0.2914, 0.5245, 0.8797], ["Ti", "2i", 0.2312, 0.3381, 0.2562], ["N", "2i", 0.035, 0.1746, 0.3177], ["N", "2i", 0.0755, 0.6388, 0.1373], ["N", "2i", 0.4004, 0.3141, 0.4113], ["N", "2i", 0.4591, 0.1807, 0.1267]], "relaxed_in": "r²SCAN", "starting_structure": "a calculated one from the Materials Project"}, "values": {"trapping_energy_eV": 0.0}, "ground_state": {"method": "r²SCAN", "program": "our DFT code", "energy_above_hull_meV_per_atom": 44, "magnetic_order": "none"}, "notes_on_the_results": {"notes": ["The supercell has 54 atoms, and its images lie 10.7 Å apart. In that cell, at one mean-value k-point, away from Γ, VASP relaxed five starting distortions with PBEsol, in which none bound the electron, and then the likeliest of them with r²SCAN. In r²SCAN, at that k-point, the undistorted cell's lowest empty orbital is 73% on Ba, 16% on N and 12% on Ti, counting only what lies within spheres about the atoms, which would miss much of it if it is s-like.", "No self-trapped electron was found. From the likeliest starting structure it spread too far to count as localised in both functionals, even when the forces that it exerts on the atoms were artificially increased. So the trapping energy is given as 0. A large polaron, wider than the cell, isn't ruled out."]}, "run_times": {"this_property": ["Our DFT code, r²SCAN single point (18 atoms, 24 k-points): 18 s on 4 vCPUs (Intel Xeon).", "Our DFT code, r²SCAN DFPT Γ-point phonons, permittivity and Born charges with their ground state (18 atoms, 75 k-points, further k-points of its own for the field's response): 91 s on 16 vCPUs (AMD EPYC)."]}}